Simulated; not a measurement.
{"formula": "Ag3VTe4", "space_group": "P-43m", "property": "band gap", "method": {"name": "HSE06, without phonons or spin–orbit coupling, but for the values that name the coupling", "program": "dft", "known_error": "In our tests on nine compounds of Cu with an early transition metal, HSE06 was usually too wide, by 0.3 eV on average, and in two such oxides of Ag it was within 0.25."}, "notes": ["The change that spin–orbit coupling makes to the gap is from HSE06 made self-consistent with it."], "structure": {"cell": {"a": 6.316}, "sites": [["Ag", "3c", 0, 0.5, 0.5], ["V", "1b", 0.5, 0.5, 0.5], ["Te", "4e", 0.2602, 0.2602, 0.2602]], "relaxed_in": "r²SCAN+rVV10", "starting_structure": "a calculated one, made by putting other elements into a structure from the Materials Project or the Crystallography Open Database and relaxing it with the learned potential PET-OMat"}, "values": {"band_gap_eV": 1.19, "gap_type": "indirect", "valence_top_at": "R", "conduction_bottom_at": "M", "least_direct_gap_eV": 1.34, "least_direct_gap_at": "M", "band_gap_with_spin_orbit_eV": 1.09, "least_direct_gap_with_spin_orbit_eV": 1.34}, "ground_state": {"method": "r²SCAN+rVV10", "program": "dft", "energy_above_hull_meV_per_atom": 105, "band_gap_eV": 0.66, "band_gap_with_spin_orbit_eV": 0.57, "magnetic_order": "none"}, "run_times": {"this_property": ["HSE06 single point with band energies, 2 runs (8 atoms): 16 s (3×3×3 k-mesh, bands at 2 k-points) and 31 s (54 k-points, bands at 3 k-points) on 16 vCPUs (AMD EPYC).", "HSE06+SOC single point with band energies (8 atoms, 3×3×3 k-mesh, bands at 2 k-points): 2.2 min on 16 vCPUs (AMD EPYC).", "Together these used 47 vCPU-minutes."]}}